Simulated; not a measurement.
{"formula": "Mg3Pd2Sn", "space_group": "Cmmm", "property": "Mössbauer parameters", "of": {"nucleus": "119Sn"}, "method": {"name": "r²SCAN", "program": "dft", "known_error": "In our tests its isomer shifts missed 27 measured ones by 0.12 mm/s on average, and its splittings were typically a quarter off, and too large for tin(II)."}, "notes": ["The parameters are for atoms at rest. Velocities are for the γ ray of 23.87 keV. The splitting has the sign of eQVzz, for the excited level's tabulated quadrupole moment Q of −132 mb (Stone, IAEA, INDC(NDS)-0833, 2021).", "The isomer shift is against CaSnO₃ or SnO₂, from the density at the nucleus by a straight line that is fitted to the measured shifts of 27 sites. How well it ranks similar crystals hasn't been tested.", "Spin–orbit coupling is left out, which can move the gradients at and beside Sn. In our tests it moved some heavy elements' by next to nothing, and Bi's in Bi₂Se₃ by over half."], "caution": "The crystal's structure or ground state is in some doubt; see the notes after the results.", "values": {"sites": {"Sn": {"isomer_shift_mm_per_s": 1.77, "quadrupole_splitting_mm_per_s": -0.9, "Vzz_1e21_V_per_m2": 10.3, "asymmetry": 0.6, "Vzz_axis": "along c"}}}, "structure": {"cell": {"a": 4.354, "b": 13.162, "c": 3.712}, "sites": [["Mg", "2a", 0, 0, 0], ["Mg", "4j", 0, 0.178, 0.5], ["Pd", "4i", 0, 0.3364, 0], ["Sn", "2c", 0.5, 0, 0.5]], "relaxed_in": "r²SCAN", "starting_structure": "a calculated one from the Alexandria database"}, "ground_state": {"method": "r²SCAN", "program": "dft", "energy_above_hull_meV_per_atom": 70, "magnetic_order": "none"}, "notes_on_the_results": {"notes": ["At Sn, a coarser mesh of k-points changes the quadrupole splitting by 0.05 mm/s.", "By Löwdin's projections, Sn's valence shell holds 1.63 s and 3.78 p electrons, of which the p orbital along the axis of Vzz holds 1.06 electrons, and the two across it 1.36 each on average. These counts move charge from anions to cations, so they compare only between sites with like neighbours, and to about 0.03 electron. In our tests such counts followed large changes of a gradient, but not always those of about 10%. In a few test crystals an s electron was worth about +3.6 mm/s of shift, and a p electron −0.4.", "The remaining notes are on the crystal's structure and ground state.", "Another structure of this formula, one from Alexandria in space group P4/mmm, lies 28 meV per atom below the crystal."]}, "run_times": {"this_property": ["r²SCAN single point with electric field gradients (6 atoms, 3,900 k-points): 10 s on 16 vCPUs (AMD EPYC).", "r²SCAN single point with electric field gradients (6 atoms, 1,728 k-points): 46 s on 4 vCPUs (Intel Xeon).", "r²SCAN single point (6 atoms, 864 k-points): 43 s on 4 vCPUs (Intel Xeon).", "Together these used 8.6 vCPU-minutes."]}}